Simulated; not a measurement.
{"formula": "Tl(BF4)F", "space_group": "P-1", "property": "spin–orbit splittings at the band edges", "method": {"name": "r²SCAN with spin–orbit coupling", "program": "dft", "known_error": "In our tests on 11 semiconductors with no atom heavier than tellurium, r²SCAN's split-off energies were typically 5% under the measured ones (in Carrier and Wei, arXiv:cond-mat/0403409), while its gaps are usually too narrow, and its spin splittings have had only one test against measurement (Sakano et al., arXiv:1205.3005)."}, "notes": ["The bands, and so the gap, were made self-consistent with spin–orbit coupling, with no atom moved.", "The crystal has an inversion, which with time reversal keeps every level twofold, so no band's spins are split.", "Coordinates of k are in the reciprocal axes of the conventional cell.", "The remaining notes are on the crystal's structure and ground state.", "The gap of a halide in r²SCAN is typically 25 to 35% too narrow, by our tests."], "values": {"r²SCAN_gap_without_the_coupling_eV": 3.17, "r²SCAN_gap_with_the_coupling_eV": 3.17, "valence_top_at": "near k = (0.5, 0.46, −0.04)", "conduction_bottom_at": "zone-boundary point k = (0.5, 0, 0)", "valence_spin_splitting_meV": 0, "valence_spin_splitting_coefficient_α_eV_Å": 0, "conduction_spin_splitting_meV": 0, "conduction_spin_splitting_coefficient_α_eV_Å": 0}, "structure": {"cell": {"a": 4.94, "b": 6.942, "c": 7.329, "alpha": 60.1, "beta": 81.6, "gamma": 83.99}, "sites": [["Tl", "1a", 0, 0, 0], ["Tl", "1h", 0.5, 0.5, 0.5], ["B", "2i", 0.0565, 0.3274, 0.3004], ["F", "2i", 0.142, 0.5321, 0.1409], ["F", "2i", 0.2362, 0.6745, 0.6719], ["F", "2i", 0.1317, 0.3022, 0.4964], ["F", "2i", 0.1631, 0.1542, 0.2724], ["F", "2i", 0.5105, 0.2234, 0.7778]], "relaxed_in": "r²SCAN", "starting_structure": "a calculated one from the Alexandria database"}, "ground_state": {"method": "r²SCAN", "program": "dft", "energy_above_hull_meV_per_atom": 24, "magnetic_order": "none"}, "notes_on_the_results": {"notes": ["Without the coupling, neither edge is a threefold level that lies clear of the other bands, so no split-off energy is given."]}, "run_times": {"this_property": ["r²SCAN+SOC single point with band energies (14 atoms, 48 k-points, with a search for the band edges over many further k-points): 19 s on 16 vCPUs (Intel Xeon)."]}}